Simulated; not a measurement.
{"formula": "CaB4O6F2", "space_group": "P-1", "property": "phonon spectrum", "method": {"name": "harmonic phonons by finite displacements in r²SCAN", "program": "The DFT code for the forces and phonopy 4.13 for the interpolation, with our own scripts for the force constants and sums", "known_error": "In our tests of r²SCAN on insulators without moments, the highest optical frequency at Γ, without any longitudinal shift, was typically 1.3% from the measured one (91 crystals) and the entropy at 298 K 1.2% (62), with nine in ten within about 6 and 4%, but one soft polar mode was 30% too low."}, "notes": ["The force constants are from frozen waves at 8 distinct wavevectors, on a superlattice that is at least 12 Å across.", "The LO–TO splitting is from Born charges and ε∞ found by perturbation theory with r²SCAN.", "The optical frequencies at Γ are without the shift of the longitudinal modes.", "The sums over the modes are given whether or not the crystal survives to each temperature, and leave out anharmonicity and thermal expansion.", "An instability between the calculated wavevectors could be missed, as could a weak one to a uniform strain.", "The Debye temperature is that of a Debye spectrum with the same mean frequency, and can lie far from the usual one, which rests on the sound waves.", "The dispersion's lines are in the reciprocal axes of the conventional cell, and run from Γ up to the wave that doubles the primitive cell. A point with * is interpolated, which is least sure for the lowest branches, and can make a real mode imaginary. At ζ = 0 the longitudinal modes have their shift for that direction.", "Wavevectors q are in the reciprocal axes of the conventional cell.", "The remaining notes are on the crystal's structure and ground state.", "The gap in r²SCAN is typically 20 to 30% too narrow, by our tests."], "structure": {"cell": {"a": 6.465, "b": 6.485, "c": 8.766, "alpha": 98.56, "beta": 98.55, "gamma": 119.53}, "sites": [["Ca", "2i", 0.1298, 0.3847, 0.2566], ["B", "2i", 0.0101, 0.2506, 0.8174], ["B", "2i", 0.2738, 0.1205, 0.7223], ["B", "2i", 0.3367, 0.5108, 0.693], ["B", "2i", 0.4488, 0.0407, 0.2638], ["O", "2i", 0.0532, 0.0578, 0.7538], ["O", "2i", 0.1633, 0.4803, 0.7841], ["O", "2i", 0.2439, 0.8158, 0.2371], ["O", "2i", 0.3231, 0.9363, 0.7118], ["O", "2i", 0.4278, 0.3442, 0.7022], ["O", "2i", 0.4425, 0.2471, 0.266], ["F", "2i", 0.0607, 0.2832, 0.9904], ["F", "2i", 0.2138, 0.4548, 0.5237]], "relaxed_in": "r²SCAN", "starting_structure": "a calculated one from the Open Quantum Materials Database"}, "values": {"has_imaginary_modes": false, "highest_frequency_cm-1": 1535, "optical_frequencies_at_gamma_cm-1": [43, 50, 79, 88, 97, 107, 110, 117, 128, 131, 136, 160, 163, 183, 184, 187, 188, 262, 269, 296, 300, 323, 323, 348, 351, 386, 388, 452, 452, 458, 459, 466, 467, 553, 556, 567, 569, 617, 617, 632, 633, 654, 654, 685, 695, 705, 710, 755, 763, 775, 796, 834, 880, 909, 930, 945, 949, 956, 965, 1022, 1022, 1072, 1077, 1115, 1116, 1176, 1176, 1331, 1334, 1391, 1394, 1418, 1422, 1445, 1450], "highest_longitudinal_frequency_at_gamma_cm-1": 1528, "frequencies_at_zone_boundary_cm-1": {"q = (0, 0, 1/2)": [26, 31, 40, 40, 63, 83, 91, 92, 107, 114, 123, 136, 137, 141, 170, 174, 181, 184, 189, 190, 247, 248, 308, 313, 322, 326, 344, 352, 386, 387, 452, 452, 458, 459, 468, 469, 554, 561, 568, 574, 618, 618, 632, 633, 653, 654, 690, 693, 707, 710, 762, 764, 803, 812, 852, 859, 936, 941, 948, 954, 972, 973, 1025, 1026, 1078, 1081, 1116, 1116, 1174, 1179, 1332, 1333, 1393, 1394, 1417, 1425, 1447, 1452], "q = (0, 1/2, 0)": [44, 63, 76, 83, 90, 91, 104, 112, 114, 122, 136, 137, 172, 172, 190, 193, 197, 205, 250, 252, 265, 270, 298, 300, 308, 310, 352, 352, 384, 386, 420, 420, 446, 447, 477, 479, 542, 542, 563, 565, 570, 572, 645, 645, 675, 676, 678, 691, 713, 718, 737, 751, 779, 788, 838, 841, 871, 875, 944, 954, 1000, 1005, 1058, 1059, 1117, 1119, 1137, 1143, 1163, 1189, 1334, 1334, 1397, 1405, 1414, 1420, 1479, 1533], "q = (1/2, 0, 1/2)": [46, 71, 84, 85, 100, 103, 110, 116, 135, 138, 145, 147, 157, 158, 183, 185, 197, 201, 233, 242, 269, 276, 292, 294, 320, 328, 337, 346, 356, 356, 411, 412, 450, 451, 501, 503, 543, 543, 563, 564, 574, 576, 647, 647, 670, 671, 697, 699, 713, 714, 745, 757, 773, 775, 831, 834, 878, 879, 963, 973, 990, 991, 1066, 1069, 1103, 1109, 1137, 1140, 1156, 1164, 1344, 1353, 1398, 1403, 1440, 1448, 1457, 1492], "q = (1/2, 1/2, 1/2)": [46, 57, 75, 87, 105, 106, 110, 121, 136, 136, 145, 152, 164, 166, 175, 178, 190, 197, 238, 245, 262, 264, 312, 313, 314, 324, 332, 336, 396, 397, 409, 412, 451, 451, 480, 481, 526, 528, 560, 563, 566, 568, 652, 652, 672, 674, 699, 704, 705, 707, 774, 776, 790, 790, 806, 829, 863, 867, 944, 945, 1001, 1008, 1072, 1074, 1078, 1083, 1143, 1152, 1195, 1200, 1368, 1372, 1384, 1389, 1412, 1418, 1473, 1494], "q = (0, 1/2, 1/2)": [47, 59, 91, 93, 95, 106, 107, 111, 118, 132, 146, 149, 170, 172, 188, 192, 198, 198, 226, 233, 266, 278, 295, 298, 310, 314, 352, 353, 386, 386, 419, 421, 447, 448, 477, 478, 541, 542, 562, 568, 572, 572, 644, 648, 674, 675, 685, 687, 711, 715, 740, 753, 780, 790, 840, 847, 860, 871, 943, 957, 1002, 1002, 1057, 1060, 1117, 1119, 1138, 1145, 1168, 1180, 1330, 1337, 1400, 1401, 1416, 1418, 1488, 1522], "q = (1/2, 0, 0)": [48, 57, 76, 89, 91, 99, 103, 104, 126, 127, 146, 147, 152, 155, 180, 184, 200, 202, 254, 260, 275, 278, 288, 295, 319, 322, 337, 341, 351, 358, 412, 412, 449, 452, 501, 502, 542, 543, 562, 562, 572, 579, 646, 647, 670, 670, 691, 704, 714, 715, 745, 751, 771, 771, 835, 846, 871, 879, 962, 973, 990, 991, 1065, 1068, 1105, 1108, 1132, 1152, 1156, 1158, 1341, 1353, 1400, 1406, 1440, 1441, 1466, 1489], "q = (1/2, 1/2, 0)": [56, 61, 67, 81, 82, 92, 110, 112, 118, 132, 141, 145, 164, 167, 179, 181, 199, 200, 254, 258, 266, 267, 309, 313, 314, 314, 331, 337, 395, 397, 410, 411, 449, 452, 479, 481, 525, 529, 558, 560, 567, 568, 651, 654, 672, 672, 698, 699, 705, 712, 773, 775, 787, 789, 813, 816, 858, 884, 942, 943, 1003, 1006, 1073, 1076, 1076, 1082, 1134, 1160, 1197, 1198, 1359, 1372, 1380, 1396, 1412, 1432, 1479, 1492]}, "dispersion_cm-1": {"(ζ, 0, 0)": {"ζ = 0": [0, 0, 0, 43, 50, 80, 88, 97, 107, 110, 117, 128, 131, 136, 160, 168, 183, 184, 187, 226, 262, 271, 296, 300, 323, 324, 348, 351, 386, 388, 452, 452, 458, 461, 466, 467, 553, 557, 567, 569, 617, 620, 632, 633, 654, 655, 687, 695, 707, 710, 755, 763, 777, 796, 834, 880, 918, 930, 946, 949, 956, 967, 1022, 1034, 1077, 1106, 1116, 1162, 1176, 1176, 1331, 1362, 1394, 1403, 1418, 1443, 1450, 1492], "ζ = 1/4*": [32, 67, 73, 76, 87, 95, 100, 104, 109, 121, 133, 137, 140, 145, 168, 172, 188, 195, 208, 228, 261, 271, 296, 300, 322, 323, 341, 345, 382, 383, 425, 427, 454, 457, 484, 487, 552, 553, 571, 574, 582, 584, 637, 638, 665, 666, 689, 701, 712, 717, 751, 757, 775, 784, 834, 863, 888, 898, 955, 964, 978, 982, 1046, 1049, 1094, 1107, 1123, 1158, 1166, 1167, 1333, 1358, 1399, 1406, 1428, 1443, 1456, 1492], "ζ = 1/2": [48, 57, 76, 89, 91, 99, 103, 104, 126, 127, 146, 147, 152, 155, 180, 184, 200, 202, 254, 260, 275, 278, 288, 295, 319, 322, 337, 341, 351, 358, 412, 412, 449, 452, 501, 502, 542, 543, 562, 562, 572, 579, 646, 647, 670, 670, 691, 704, 714, 715, 745, 751, 771, 771, 835, 846, 871, 879, 962, 973, 990, 991, 1065, 1068, 1105, 1108, 1132, 1152, 1156, 1158, 1341, 1353, 1400, 1406, 1440, 1441, 1466, 1489]}, "(0, ζ, 0)": {"ζ = 0": [0, 0, 0, 43, 50, 79, 88, 97, 107, 110, 117, 129, 132, 136, 160, 165, 183, 186, 187, 229, 262, 270, 296, 300, 323, 324, 348, 351, 386, 388, 452, 453, 458, 459, 466, 467, 553, 556, 567, 569, 617, 618, 633, 636, 653, 654, 686, 695, 708, 710, 756, 763, 775, 796, 834, 881, 911, 930, 949, 950, 956, 967, 1022, 1035, 1077, 1085, 1116, 1172, 1176, 1195, 1331, 1334, 1393, 1394, 1418, 1445, 1450, 1523], "ζ = 1/4*": [22, 63, 74, 79, 81, 95, 102, 104, 116, 121, 125, 129, 155, 163, 165, 172, 191, 192, 202, 225, 262, 269, 292, 295, 322, 324, 349, 350, 384, 387, 438, 440, 447, 450, 483, 485, 547, 548, 568, 571, 577, 579, 632, 635, 676, 678, 685, 692, 710, 716, 747, 757, 778, 794, 837, 860, 890, 901, 931, 941, 991, 997, 1045, 1050, 1094, 1098, 1129, 1157, 1168, 1194, 1331, 1334, 1395, 1399, 1415, 1436, 1462, 1530], "ζ = 1/2": [44, 63, 76, 83, 90, 91, 104, 112, 114, 122, 136, 137, 172, 172, 190, 193, 197, 205, 250, 252, 265, 270, 298, 300, 308, 310, 352, 352, 384, 386, 420, 420, 446, 447, 477, 479, 542, 542, 563, 565, 570, 572, 645, 645, 675, 676, 678, 691, 713, 718, 737, 751, 779, 788, 838, 841, 871, 875, 944, 954, 1000, 1005, 1058, 1059, 1117, 1119, 1137, 1143, 1163, 1189, 1334, 1334, 1397, 1405, 1414, 1420, 1479, 1533]}, "(0, 0, ζ)": {"ζ = 0": [0, 0, 0, 43, 50, 79, 88, 97, 107, 110, 117, 128, 132, 136, 160, 164, 183, 184, 187, 188, 262, 294, 299, 300, 323, 329, 348, 352, 386, 388, 452, 452, 458, 459, 466, 467, 553, 560, 567, 575, 617, 618, 632, 633, 654, 654, 687, 695, 706, 710, 763, 763, 796, 825, 834, 880, 930, 941, 949, 956, 965, 977, 1022, 1028, 1077, 1082, 1115, 1116, 1176, 1176, 1331, 1334, 1393, 1394, 1418, 1423, 1449, 1450], "ζ = 1/4*": [16, 19, 37, 47, 51, 78, 88, 103, 104, 111, 119, 130, 134, 139, 163, 168, 183, 184, 188, 189, 249, 275, 304, 309, 322, 327, 346, 352, 386, 387, 452, 452, 458, 459, 467, 468, 553, 561, 568, 574, 617, 618, 632, 633, 653, 654, 688, 694, 707, 710, 762, 764, 798, 819, 841, 872, 933, 941, 949, 955, 968, 976, 1023, 1027, 1077, 1081, 1116, 1116, 1175, 1178, 1331, 1334, 1393, 1394, 1417, 1424, 1448, 1451], "ζ = 1/2": [26, 31, 40, 40, 63, 83, 91, 92, 107, 114, 123, 136, 137, 141, 170, 174, 181, 184, 189, 190, 247, 248, 308, 313, 322, 326, 344, 352, 386, 387, 452, 452, 458, 459, 468, 469, 554, 561, 568, 574, 618, 618, 632, 633, 653, 654, 690, 693, 707, 710, 762, 764, 803, 812, 852, 859, 936, 941, 948, 954, 972, 973, 1025, 1026, 1078, 1081, 1116, 1116, 1174, 1179, 1332, 1333, 1393, 1394, 1417, 1425, 1447, 1452]}}, "density_of_states": {"bin_width_cm-1": 100, "percent_of_modes": [7, 15, 7, 9, 8, 8, 7, 8, 5, 4, 5, 6, 0, 4, 5, 1]}, "mean_frequency_cm-1": 617, "mean_frequency_by_element_cm-1": {"Ca": 203, "B": 908, "O": 590, "F": 322}, "debye_temperature_of_the_mean_frequency_K": 1184, "widest_gap_cm-1": 111, "branch_groups": [{"branches": 30, "range_cm-1": [0, 398], "kinetic_energy_percent": {"O": 44, "F": 26, "Ca": 20}}, {"branches": 6, "range_cm-1": [405, 503], "kinetic_energy_percent": {"O": 73, "F": 13, "B": 13}}, {"branches": 34, "range_cm-1": [525, 1219], "kinetic_energy_percent": {"O": 47, "B": 43}}, {"branches": 8, "range_cm-1": [1330, 1535], "kinetic_energy_percent": {"B": 70, "O": 30}}], "zero_point_energy_meV_per_atom": 114.8, "vibrational_free_energy_meV_per_atom": {"50 K": 115, "100 K": 113, "200 K": 106, "298 K": 94, "600 K": 31, "1000 K": -101}, "vibrational_entropy_J_per_K_mol_atoms": {"50 K": 1.2, "100 K": 3.9, "200 K": 9.3, "298 K": 14.0, "600 K": 26.0, "1000 K": 37.0}, "isochoric_heat_capacity_J_per_K_mol_atoms": {"50 K": 2.4, "100 K": 5.5, "200 K": 10.2, "298 K": 13.8, "600 K": 20.0, "1000 K": 22.8}, "isochoric_specific_heat_at_298_K_J_per_g_K": 0.826, "mean_on_site_force_constant_N_per_m": {"Ca": 117, "B": 623, "O": 466, "F": 175}, "rms_displacement_along_one_axis_at_298_K_Å": {"Ca": 0.099, "B": 0.099, "O": 0.116, "F": 0.152}, "rms_displacement_along_one_axis_at_0_K_Å": {"Ca": 0.05, "B": 0.055, "O": 0.06, "F": 0.072}, "rms_displacement_by_axis_at_298_K_Å": {"Ca": {"a": 0.096, "b": 0.091, "c": 0.106}, "B": {"a": 0.078, "b": 0.073, "c": 0.128}, "O": {"a": 0.079, "b": 0.073, "c": 0.164}, "F": {"a": 0.171, "b": 0.157, "c": 0.112}}}, "ground_state": {"method": "r²SCAN", "program": "dft", "energy_above_hull_meV_per_atom": 1, "magnetic_order": "none"}, "notes_on_the_results": {"notes": ["The zone's boundary is listed only where a wave doubles the cell. The softest mode there has 51% of its kinetic energy on O, 21% on B, 18% on Ca and 10% on F."]}, "run_times": {"this_property": ["r²SCAN single point, 352 runs: from 6 s (26 atoms, 4×4×4 k-mesh) to 30 s (52 atoms, 32 k-points) on 16 vCPUs (AMD EPYC), summing to 1.9 h.", "r²SCAN DFPT permittivity and Born charges with their ground state (26 atoms, 48 k-points, further k-points of its own for the field's response): 17 s on 16 vCPUs (AMD EPYC).", "phonopy, phonon spectrum and thermal properties from given force constants (26 atoms): 23 s on 4 vCPUs (Intel Xeon).", "phonopy, phonon density of states from given force constants (26 atoms): 9 s on 4 vCPUs (Intel Xeon).", "phonopy, phonon dispersion from given force constants (26 atoms): 2 s on 4 vCPUs (Intel Xeon).", "Together these used 30 vCPU-hours."]}}